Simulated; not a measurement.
{"formula": "PrOBr", "space_group": "P4/nmm", "property": "point defect", "of": {"defect": "interstitial H"}, "method": {"name": "r²SCAN+rVV10 supercell at one k-point, searched from several starting structures in PBEsol, corrected for its size, and set against HSE06's band edges", "program": "VASP 6.6.1, with our DFT code for the band edges and the permittivity, and pydefect 0.10.1 for the correction", "known_error": "Hydrogen's levels were 0.07 eV from measured ones on average in eight semiconductors, though in wide gaps it came out deep where a shallow state is also seen; formation energies were 0.5 eV off for Schottky and Frenkel pairs, nearly all in halides, and a like calculation of neutral oxygen vacancies was 0.8 eV off."}, "notes": ["Charges from +1 to −1 were calculated, in a supercell of 48 atoms whose images lie 11.0 Å apart. There, at one mean-value k-point, away from Γ, VASP relaxed eleven defect structures with PBEsol, and then, with r²SCAN+rVV10, the best at each charge that the defect held. A relaxation stops, often at its first step in the second functional, once it is predicted to gain under 4 meV more in the first or 8 meV in the second, and that gain is counted. One that runs out of steps may have up to 50 meV left. The size correction (after Kumagai and Oba) uses a static permittivity of 10.6 to 13.8 by axis.", "The competing phases have Pr only as trivalent, so a real phase with another valence could raise the defect's least cost.", "Only its likeliest places were calculated, so a lower one may have been missed. Only the nearest neighbours are listed, so longer bonds may be left out. HSE06 often makes so wide a gap too narrow, by a few tenths of an eV or, in the widest, by over 2 eV, so levels may lie further from one edge or both than is given, and one just inside the true gap may be missed. The edges' error also passes into the formation energies of charged states, and of those with a shallow or localised carrier.", "The remaining notes are on the crystal's structure and ground state.", "Pr is calculated as trivalent, with its 4f electrons held in the core, so their moment and levels are left out. Its PAW file is pslibrary's, regenerated with an added f projector that was set by agreement with VASP.", "Pr's filled 4f level can really lie above the anions' bands, and narrow the gap greatly.", "The gap in r²SCAN+rVV10 is usually too narrow, unless a real 4f level lies inside it."], "values": {"host_band_gap_eV": 5.53, "stable_charges": [1, -1], "transition_levels": [{"charges": "+1/-1", "above_valence_band_eV": 3.66, "below_conduction_band_eV": 1.87}], "formation_energy_with_fermi_level_at_valence_band_top_eV": {"+1": -1.17, "0": 3.21, "-1": 6.15}, "formation_energy_with_fermi_level_in_mid_gap_eV": 1.6, "growth_for_these_energies": {"favours_the_defect": "most", "chemical_potentials_from_elements_at_0_K_eV": {"H": -0.71}, "in_equilibrium_with": ["H₂ gas at 1000 K and 1 bar"]}}, "structure": {"origin_choice": 2, "cell": {"a": 4.107, "c": 7.364}, "sites": [["Pr", "2c", 0.25, 0.25, 0.1613], ["O", "2a", 0.75, 0.25, 0], ["Br", "2c", 0.25, 0.25, 0.636]], "relaxed_in": "r²SCAN+rVV10", "starting_structure": "a measured one from the Crystallography Open Database"}, "ground_state": {"method": "r²SCAN+rVV10", "program": "our DFT code", "energy_above_hull_meV_per_atom": 0, "magnetic_order_without_4f_moments": "none"}, "notes_on_the_results": {"notes": ["Aligned by the mean electrostatic potential, HSE06's valence-band top lies 0.55 eV below r²SCAN+rVV10's, and its conduction-band bottom 0.22 eV above r²SCAN+rVV10's, whose gap is 4.76 eV with the supercell's settings. The 4f electrons of Pr are held in the core, so any band edge, level or trapping that they would bring is left out. Unless it is said below, a deep level stays put while those edges move, so its depth changes by that edge's shift.", "The level (+1/−1) takes more than one electron at once (negative U), and there the charge 0 lies 0.72 eV higher.", "At a charge of +1, it has 1 O at 0.99 Å. At a charge of −1, it has 2 Pr at 2.17 Å, 1 O at 2.45 Å and 2 Br at 2.50 to 2.55 Å.", "H₂ is taken as no richer than at 1000 K and 1 bar, and all else is at 0 K. Steam and hydrogen's other gaseous compounds are counted only as solids at 0 K, so in a crystal that hydrogen reduces easily the true formation energy is higher. With the Fermi level less than 1.17 eV above the valence-band top its energy is below zero, so it would form until it had pushed the Fermi level back."]}, "run_times": {"this_property": ["Our DFT code, r²SCAN single point, 2 runs (6 atoms): 6 s (64 k-points) and 9 s (294 k-points) on 4 vCPUs (AMD EPYC).", "Our DFT code, r²SCAN single point with band energies, 3 runs (6 atoms): from 5 s (144 k-points, bands at 4 k-points) to 8 s (64 k-points, bands at 66 k-points) on 4 vCPUs (AMD EPYC), summing to 20 s.", "Our DFT code, HSE06 single point with band energies (6 atoms, 75 k-points, bands at 3 k-points): 34 s on 16 vCPUs (AMD EPYC).", "Our DFT code, r²SCAN DFPT Γ-point phonons, permittivity and Born charges with their ground state (6 atoms, 64 k-points, 64-point k-mesh for the field's response in a reduced basis, 288-point k-mesh for the sum of the electric susceptibility): 91 s on 4 vCPUs (AMD EPYC).", "pydefect, finite-size charge corrections, 11 runs: 2 to 4 s each on 4 vCPUs (AMD EPYC), summing to 26 s.", "Its runs, timed or not, include those on the perfect crystal, and any on an element, but not those behind its hull of competing phases."]}}